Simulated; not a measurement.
{"formula": "PaOBr3", "space_group": "C2/m", "property": "lattice thermal conductivity", "of": {"temperature_K": 300}, "method": {"name": "the phonons' Boltzmann equation with three-phonon, four-phonon and isotope scattering, and wave-like tunnelling between branches, on forces from r²SCAN+rVV10", "program": "The DFT code, phono3py 4.13 and FourPhonon 1.3, with our own scripts for the force constants", "known_error": "In our test of r²SCAN+rVV10 near 300 K on 14 crystals of layers or chains, and none of molecules, it was typically a factor of 1.4 from the measured value, and mostly too high."}, "notes": ["The conductivity is a mean over directions, for the perfect lattice as it is at 0 K, whether or not that survives to this temperature.", "The force constants were fitted to the forces in 142 randomly displaced supercells, with Born charges found by perturbation theory with r²SCAN.", "The strongest bonds set the cubic forces' share, which says little of a loosely held atom.", "The carriers' medians are weighted by the heat that each mode carries, and that of the free path needn't be the product of the other two. These medians follow whichever modes still carry the heat, so more scattering can raise them.", "The carriers' speed along a direction is only its part that way, and the figures that name no direction are of the mean.", "Branches are counted from the lowest at each wavevector.", "The phonons' mesh has 1,190 wavevectors, and a listed mode's share of the heat is that of all its equivalent wavevectors together. The modes nearest Γ also stand for the longer waves that the mesh misses, so their shares, and those of the lowest frequencies, depend on the mesh. The four-phonon rates are sampled at random, so the lifetime and share of a mode that is scattered mostly that way can be far off.", "Tunnelling between branches is in the conductivity, and is left out of the shares of the heat and of the medians.", "An element's sites are numbered in the order in which the structure lists them.", "Pa is taken as one isotope, and the defects that radioactive decay leaves in a real crystal, which lower its conductivity, are left out.", "Wavevectors q are in the reciprocal axes of the conventional cell.", "The vibrations are calculated without spin–orbit coupling, which can shift them with such heavy atoms.", "The remaining notes are on the crystal's structure and ground state.", "Few compounds of Pa have been made, so a missing competing phase is likelier than usual.", "Where empty 5f levels set the gap, that in r²SCAN+rVV10 can be far narrower than a hybrid functional's, and we haven't tested it against measurement.", "With spin–orbit coupling a gap in r²SCAN+rVV10 is usually too narrow, so it needn't be nearer the real one than the gap without."], "caution": "Some of these results are doubtful; see the notes after them.", "structure": {"cell": {"a": 16.901, "b": 3.992, "c": 9.716, "beta": 118.69}, "sites": [["Pa", "4i", 0.2123, 0, 0.3144], ["O", "4i", 0.2704, 0, 0.585], ["Br", "4i", 0.0403, 0, 0.2492], ["Br", "4i", 0.3796, 0, 0.356], ["Br", "4i", 0.3332, 0, 0.935]], "relaxed_in": "r²SCAN+rVV10", "starting_structure": "a measured one from the Crystallography Open Database"}, "values": {"conductivity_W_per_m_K": 1.2, "conductivity_by_axis_W_per_m_K": {"a": 0.31, "b": 3.0, "c": 0.32}, "isotopically_pure_conductivity_W_per_m_K": 1.2, "conductivity_in_100_nm_grains_W_per_m_K": 1.1, "conductivity_by_axis_within_one_100_nm_grain_W_per_m_K": {"a": 0.27, "b": 2.8, "c": 0.28}, "frequency_below_which_heat_is_carried_in_100_nm_grains_cm-1": {"50%": 102, "90%": 495}, "percent_of_heat_by_the_lowest_three_branches_in_100_nm_grains": 34, "lattice_thermal_diffusivity_mm2_per_s": 0.91, "isochoric_heat_capacity_MJ_per_m3_K": 1.33, "heat_carriers": {"median_free_path_nm": 3.7, "median_speed_km_per_s": 1.9, "median_lifetime_ps": 2.0, "percent_of_heat_capacity_that_carries_half_the_heat": 8.2}, "heat_carriers_along_the_best_direction": {"median_speed_km_per_s": 2.3, "median_lifetime_ps": 1.6, "percent_of_heat_capacity_that_carries_half_the_heat": 5.0}, "heat_carriers_along_the_worst_direction": {"median_speed_km_per_s": 0.81, "median_lifetime_ps": 6.5, "percent_of_heat_capacity_that_carries_half_the_heat": 0.55}, "frequency_below_which_heat_is_carried_cm-1": {"50%": 78, "90%": 491}, "percent_of_heat_by_frequency_cm-1": {"0 to 100": 53, "100 to 200": 11, "200 to 300": 5, "300 to 400": 12, "400 to 500": 10, "500 to 600": 6, "over 600": 3}, "percent_of_heat_by_branch": {"1": 10, "2": 16, "3": 12, "4": 4, "5": 1, "6": 1, "7 to 30": 56}, "modes_that_carry_the_most_heat": [{"branch": 3, "at": "q = (1/5, 1/17, −1/7)", "equivalent_wavevectors": 4, "frequency_cm-1": 20, "speed_km_per_s": 3.6, "lifetime_ps": 12, "percent_of_heat": 1.2}, {"branch": 3, "at": "q = (1/5, 1/17, 0)", "equivalent_wavevectors": 4, "frequency_cm-1": 21, "speed_km_per_s": 3.6, "lifetime_ps": 10, "percent_of_heat": 1.0}, {"branch": 3, "at": "q = (2/5, 1/17, −1/7)", "equivalent_wavevectors": 4, "frequency_cm-1": 22, "speed_km_per_s": 3.4, "lifetime_ps": 11, "percent_of_heat": 0.8}, {"branch": 3, "at": "q = (0, 1/17, 0)", "equivalent_wavevectors": 2, "frequency_cm-1": 20, "speed_km_per_s": 3.7, "lifetime_ps": 12, "percent_of_heat": 0.7}, {"branch": 3, "at": "q = (0, 1/17, 1/7)", "equivalent_wavevectors": 4, "frequency_cm-1": 21, "speed_km_per_s": 3.5, "lifetime_ps": 7.6, "percent_of_heat": 0.7}, {"branch": 1, "at": "q = (0, 1/17, 0)", "equivalent_wavevectors": 2, "frequency_cm-1": 6, "speed_km_per_s": 1.4, "lifetime_ps": 59, "percent_of_heat": 0.5}, {"branch": 2, "at": "q = (1/5, 1/17, −1/7)", "equivalent_wavevectors": 4, "frequency_cm-1": 11, "speed_km_per_s": 1.7, "lifetime_ps": 22, "percent_of_heat": 0.5}, {"branch": 3, "at": "q = (1/5, 0, 0)", "equivalent_wavevectors": 2, "frequency_cm-1": 10, "speed_km_per_s": 2.1, "lifetime_ps": 27, "percent_of_heat": 0.4}], "heat_capacity_weighted_anharmonic_linewidth_percent_of_frequency": 4.5, "that_linewidth_without_four_phonon_scattering_percent": 2.6, "cubic_forces_at_classical_thermal_displacements_percent_of_harmonic": 18, "four_phonon_percent_of_heat_carrying_phonons_scattering": 23, "tunnelling_percent_of_conductivity": 8}, "ground_state": {"method": "r²SCAN+rVV10", "program": "dft", "energy_above_hull_meV_per_atom": 0, "magnetic_order": "none"}, "notes_on_the_results": {"notes": ["Across weak bonds the value is the least sure: in three layered crystals, other random supercells moved it by 11 to 24%, and the ratio of the best direction to the worst by up to 37%. The middle principal value, 0.32, may be too high, since 23% of it is tunnelling between modes, which this method overestimates across weakly bound chains or molecules.", "The conductivity would be 51% higher without four-phonon scattering, and 9% lower in the relaxation-time approximation. The rise without four-phonon scattering is more than those collisions' share suggests, partly since it rests on modes with little other scattering, which are sampled coarsely.", "Our own correction for the longest sound waves, which phono3py's mesh samples poorly, gives 4% of the conductivity.", "The grains' walls are taken to scatter every phonon. The conductivity in grains includes 0.10 W/(m K) of tunnelling, which was calculated again with the walls' scattering added to the modes' widths. The values by axis within one grain include tunnelling.", "Tunnelling isn't calculated again for the mean values without four-phonon scattering and with one isotope of each element, but is held at 0.10 W/(m K).", "By the fitted force constants, the lowest optical mode at Γ is 27 cm⁻¹, with 81% of its kinetic energy on Br (34% on Br3 and 33% on Br1) and 18% on Pa; and the lowest mode of the waves that double the cell, at q = (1, 0, 1/2), is 12 cm⁻¹, moving the atoms mostly along b, with 50% of its kinetic energy on Pa and 46% on Br (16% on Br3 and 16% on Br2). Under 40 cm⁻¹ the fit can be off by tens of cm⁻¹, and can hide a weak instability. A mode can be low because its atoms are heavy, so these shares needn't show which atom is held most loosely.", "At 300 K its phonons are strongly damped. Heat then also shifts their frequencies, which is left out, and can change the value by a third or more.", "A separate calculation of its harmonic spectrum, by frozen waves, found no imaginary mode at its own wavevectors.", "The remaining notes are on the crystal's structure and ground state.", "The crystal's relaxation moved far from the starting structure."]}, "run_times": {"this_property": ["Drawing of randomly displaced supercells: 2 s on 4 vCPUs (AMD EPYC).", "r²SCAN+rVV10 single point, 112 runs: from 45 s (30 atoms, 2×2×2 k-mesh) to 2.2 min (50 atoms, 3 k-points) on 16 vCPUs, summing to 2.2 h.", "r²SCAN+rVV10 single point, 34 runs: from 2.2 min (30 atoms, 4 k-points) to 4.4 min (30 atoms, 6 k-points) on 4 vCPUs (AMD EPYC), summing to 1.9 h.", "r²SCAN DFPT permittivity and Born charges with their ground state (10 atoms, 60 k-points, 80-point k-mesh for the field's response in a reduced basis, 240-point k-mesh for the sum of the electric susceptibility): 2.2 min on 16 vCPUs (AMD EPYC).", "phono3py and FourPhonon, phonon Boltzmann transport with three-phonon scattering and randomly sampled four-phonon processes, after a fit of force constants to given forces (10 atoms, 1,190 three-phonon q-points): 6.7 min on 16 vCPUs (Intel Xeon).", "Together these used 45 vCPU-hours."]}}